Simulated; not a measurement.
{"formula": "GaAl2P3", "space_group": "Cc", "property": "pair of antisites", "of": {"defect": "Al and Ga on each other's sites", "charge": 0}, "method": {"name": "r²SCAN supercell, relaxed in a fixed cell", "program": "dft", "known_error": "It wasn't checked against measurement; in our tests larger cells changed it by up to 0.52 eV, and may change it by more where the two atoms aren't neighbours or leave their sites."}, "notes": ["Two nearby atoms of unlike elements, from among Al and Ga, were exchanged in a supercell of 60 atoms that repeats every 10.9 Å, and all atoms were relaxed in the fixed cell.", "Only the neutral defect was calculated, though in a crystal with a gap a charged one may cost less.", "An element's sites are numbered in the order in which the structure lists them.", "The remaining notes are on the crystal's structure and ground state.", "The gap in r²SCAN is typically 20 to 30% too narrow, by our tests."], "caution": "Some of these results are doubtful; see the notes after them.", "values": {"energy_to_exchange_two_nearby_atoms_eV": -0.01}, "structure": {"cell": {"a": 6.702, "b": 11.606, "c": 6.701, "beta": 109.48}, "sites": [["Ga", "4a", 0, 0.083, 0], ["Al", "4a", 0.0002, 0.2499, 0.5001], ["Al", "4a", 0.4996, 0.0834, 0.5], ["P", "4a", 0.3749, 0.4168, 0.1252], ["P", "4a", 0.3752, 0.2503, 0.6251], ["P", "4a", 0.3749, 0.0834, 0.125]], "relaxed_in": "r²SCAN", "starting_structure": "a calculated one from the Alexandria database"}, "ground_state": {"method": "r²SCAN", "program": "dft", "energy_above_hull_meV_per_atom": 3, "magnetic_order": "none"}, "notes_on_the_results": {"notes": ["The cheapest pair is Al2–Ga (3.87 Å), whose exchange takes −0.01 eV. Since that is below zero, the crystal is lower with some atoms exchanged than in this order.", "The mean distance to the atoms that were nearest to each site goes from 2.37 to 2.37 Å with Ga on Al2's site (4 P) and from 2.37 to 2.37 Å with Al on Ga's site (4 P).", "The crystal's gap in r²SCAN is 1.92 eV, and the swap leaves no level deep in it, and no free electrons or holes.", "A learned potential (PET-OMat) gave DFT its first guesses, and found no other low minimum by pushing the atoms around this pair, leaving aside any in which it goes back. Also relaxed: Al1–Ga (3.86 Å), at the same energy."]}, "run_times": {"this_property": ["The learned potential PET-OMat, relaxations of a supercell with an antisite pair (60 atoms, 2 defect positions): 22 s on 16 vCPUs (AMD EPYC).", "r²SCAN relaxation in a fixed cell, 3 runs (60 atoms, 6 k-points, 3 steps): 16 to 19 s each on 16 vCPUs (AMD EPYC), summing to 52 s.", "r²SCAN single point, 6 runs (60 atoms): from 23 s to 37 s (both of those: 6 k-points, spin-polarised) on 16 vCPUs, summing to 2.9 min.", "r²SCAN single point, 2 runs (12 atoms): 9 s (90 k-points) and 9 s (30 k-points) on 4 vCPUs.", "Together these used 67 vCPU-minutes.", "Its runs, timed or not, include those on the perfect crystal."]}}